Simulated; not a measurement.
{"series": "Defects on Ge's site in Ge, at a charge of −1, as scatterers of heat", "what_changes": "the guest", "about": "These values are gathered from the members' own records, and the series may have further members that aren't given here. A pair of members is compared in the methods that have both. The methods disagree on it if two put it in opposite orders, each by more than any stated margin, and it's otherwise too close to tell if one is within that margin. Signs are counted likewise. A percentage is null where the mean size is within the margin. Agreement between methods doesn't show that they're right.", "quantities": [{"quantity": "the thermal resistivity that 1e20 defects per cm³ add at 300 K, in m K/kW", "methods_and_checks": ["Each value is from VASP's force constants in that method, our T-matrix for one defect, and phono3py's Boltzmann equation, with our own sum over the three lowest branches. HSE06 and PBEsol take part of their force constants from r²SCAN, so the three aren't independent. Scattering by free carriers is left out, and for dopants that give them the measured added resistivity is typically four times r²SCAN's. For other impurities r²SCAN's is typically off by a factor of 1.6, either way. Both missed our pass mark of 1.5. Defects nearly always lower the conductivity, so the tally of signs says little here."], "members": [{"member": "Li", "note": "It's rough in every method, for a reason that its own record gives.", "r²SCAN": 27.7, "HSE06": 29.1, "PBEsol": 36.3}, {"member": "B", "r²SCAN": 4.81, "HSE06": 4.44, "PBEsol": 5.13}, {"member": "N", "note": "It's rough in HSE06 and PBEsol, for a reason that its own record gives.", "r²SCAN": 7.72, "HSE06": 7.47, "PBEsol": 6.91}, {"member": "O", "note": "It's rough in every method, for a reason that its own record gives. In r²SCAN the guest has moved 1.1 Å off the site of the Ge that it replaces, so it isn't a plain substitution, and is more like an interstitial beside a vacancy.", "r²SCAN": 31.6, "HSE06": 25.8, "PBEsol": 40.9}, {"member": "Al", "r²SCAN": 3.23, "HSE06": 3.07, "PBEsol": 3.8}, {"member": "V", "r²SCAN": 9.94, "HSE06": 10.3, "PBEsol": 13.8}, {"member": "Cr", "r²SCAN": 29.4, "PBEsol": 33.3}, {"member": "Ga", "r²SCAN": 1.06, "HSE06": 1.15, "PBEsol": 1.34}, {"member": "Y", "note": "It's rough in r²SCAN and HSE06, for a reason that its own record gives. In r²SCAN the guest has moved 1.0 Å off the site of the Ge that it replaces, so it isn't a plain substitution.", "r²SCAN": 34.9, "HSE06": 31.5}, {"member": "Rh", "note": "It's rough in r²SCAN, for a reason that its own record gives.", "r²SCAN": 29.1}, {"member": "In", "r²SCAN": 6.95, "HSE06": 6.5, "PBEsol": 7.82}, {"member": "Ta", "r²SCAN": 14.1, "HSE06": 13.9, "PBEsol": 18.6}, {"member": "Re", "r²SCAN": 9.85, "HSE06": 9.34, "PBEsol": 11.8}, {"member": "Ir", "note": "It's rough in r²SCAN, for a reason that its own record gives.", "r²SCAN": 35.9}, {"member": "Au", "note": "It's rough in r²SCAN and HSE06, for a reason that its own record gives.", "r²SCAN": 25.9, "HSE06": 24.3}], "agreement": {"all methods": {"on_each_member's_sign": {"agree": 13, "disagree": 0}, "on_each_pair's_order": {"agree": 73, "disagree": 3}}, "HSE06 against r²SCAN": {"on_each_member's_sign": {"agree": 12, "disagree": 0}, "on_each_pair's_order": {"agree": 65, "disagree": 1}, "mean_difference": -0.907, "mean_absolute_difference_as_percent_of_the_mean_size": 8.2, "mean_absolute_difference_in_changes_between_members_as_percent_of_their_mean_size": 14.1}, "PBEsol against r²SCAN": {"on_each_member's_sign": {"agree": 11, "disagree": 0}, "on_each_pair's_order": {"agree": 53, "disagree": 2}, "mean_difference": 3.03, "mean_absolute_difference_as_percent_of_the_mean_size": 23.9, "mean_absolute_difference_in_changes_between_members_as_percent_of_their_mean_size": 30.9}}}, {"quantity": "the fall in the conductivity, as a mean over directions, at 300 K with 1e20 defects per cm³, in per cent", "methods_and_checks": ["Each value is from VASP's force constants in that method, our T-matrix for one defect, and phono3py's Boltzmann equation, with our own sum over the three lowest branches. HSE06 and PBEsol take part of their force constants from r²SCAN, so the three aren't independent. Scattering by free carriers is left out, and for dopants that give them the measured added resistivity is typically four times r²SCAN's. For other impurities r²SCAN's is typically off by a factor of 1.6, either way. Both missed our pass mark of 1.5. Defects nearly always lower the conductivity, so the tally of signs says little here."], "members": [{"member": "Li", "note": "It's rough in every method, for a reason that its own record gives.", "r²SCAN": 61.6, "HSE06": 65.0, "PBEsol": 63.7}, {"member": "B", "r²SCAN": 21.8, "HSE06": 22.0, "PBEsol": 19.9}, {"member": "N", "note": "It's rough in HSE06 and PBEsol, for a reason that its own record gives.", "r²SCAN": 30.9, "HSE06": 32.2, "PBEsol": 25.1}, {"member": "O", "note": "It's rough in every method, for a reason that its own record gives. In r²SCAN the guest has moved 1.1 Å off the site of the Ge that it replaces, so it isn't a plain substitution, and is more like an interstitial beside a vacancy.", "r²SCAN": 64.7, "HSE06": 62.2, "PBEsol": 66.4}, {"member": "Al", "r²SCAN": 15.7, "HSE06": 16.3, "PBEsol": 15.5}, {"member": "V", "r²SCAN": 36.5, "HSE06": 39.5, "PBEsol": 40.1}, {"member": "Cr", "r²SCAN": 63.0, "PBEsol": 61.7}, {"member": "Ga", "r²SCAN": 5.8, "HSE06": 6.8, "PBEsol": 6.1}, {"member": "Y", "note": "It's rough in r²SCAN and HSE06, for a reason that its own record gives. In r²SCAN the guest has moved 1.0 Å off the site of the Ge that it replaces, so it isn't a plain substitution.", "r²SCAN": 66.9, "HSE06": 66.7}, {"member": "Rh", "note": "It's rough in r²SCAN, for a reason that its own record gives.", "r²SCAN": 62.7}, {"member": "In", "r²SCAN": 28.7, "HSE06": 29.2, "PBEsol": 27.5}, {"member": "Ta", "r²SCAN": 44.9, "HSE06": 46.9, "PBEsol": 47.4}, {"member": "Re", "r²SCAN": 36.3, "HSE06": 37.3, "PBEsol": 36.3}, {"member": "Ir", "note": "It's rough in r²SCAN, for a reason that its own record gives.", "r²SCAN": 67.5}, {"member": "Au", "note": "It's rough in r²SCAN and HSE06, for a reason that its own record gives.", "r²SCAN": 60.0, "HSE06": 60.8}], "agreement": {"margin": 1.0, "all methods": {"on_each_member's_sign": {"agree": 13, "disagree": 0}, "on_each_pair's_order": {"agree": 72, "disagree": 3, "too_close_to_tell": 1}}, "HSE06 against r²SCAN": {"on_each_member's_sign": {"agree": 12, "disagree": 0}, "on_each_pair's_order": {"agree": 64, "disagree": 1, "too_close_to_tell": 1}, "mean_difference": 0.925, "mean_absolute_difference_as_percent_of_the_mean_size": 3.5, "mean_absolute_difference_in_changes_between_members_as_percent_of_their_mean_size": 7.0}, "PBEsol against r²SCAN": {"on_each_member's_sign": {"agree": 11, "disagree": 0}, "on_each_pair's_order": {"agree": 52, "disagree": 2, "too_close_to_tell": 1}, "mean_difference": -0.0182, "mean_absolute_difference_as_percent_of_the_mean_size": 5.0, "mean_absolute_difference_in_changes_between_members_as_percent_of_their_mean_size": 12.7}}}, {"quantity": "the guest's mean stiffness against being moved alone, as a change in per cent from that of the atom that it replaces", "methods_and_checks": ["Each value is from VASP's force constants in that method, our T-matrix for one defect, and phono3py's Boltzmann equation, with our own sum over the three lowest branches. HSE06 and PBEsol take part of their force constants from r²SCAN, so the three aren't independent. Scattering by free carriers is left out, and for dopants that give them the measured added resistivity is typically four times r²SCAN's. For other impurities r²SCAN's is typically off by a factor of 1.6, either way. Both missed our pass mark of 1.5."], "members": [{"member": "Li", "note": "It's rough in every method, for a reason that its own record gives.", "r²SCAN": -61.0, "HSE06": -63.0, "PBEsol": -56.0}, {"member": "B", "r²SCAN": -5.0, "HSE06": -4.0, "PBEsol": 0.0}, {"member": "N", "note": "It's rough in HSE06 and PBEsol, for a reason that its own record gives.", "r²SCAN": -48.0, "HSE06": -44.0, "PBEsol": -40.0}, {"member": "O", "note": "It's rough in every method, for a reason that its own record gives. In r²SCAN the guest has moved 1.1 Å off the site of the Ge that it replaces, so it isn't a plain substitution, and is more like an interstitial beside a vacancy.", "r²SCAN": -14.0, "HSE06": -16.0, "PBEsol": -26.0}, {"member": "Al", "r²SCAN": -7.0, "HSE06": -9.0, "PBEsol": -7.0}, {"member": "V", "r²SCAN": 2.0, "HSE06": -2.0, "PBEsol": 6.0}, {"member": "Cr", "r²SCAN": -11.0, "PBEsol": -3.0}, {"member": "Ga", "r²SCAN": -11.0, "HSE06": -13.0, "PBEsol": -11.0}, {"member": "Y", "note": "It's rough in r²SCAN and HSE06, for a reason that its own record gives. In r²SCAN the guest has moved 1.0 Å off the site of the Ge that it replaces, so it isn't a plain substitution.", "r²SCAN": -47.0, "HSE06": -48.0}, {"member": "Rh", "note": "It's rough in r²SCAN, for a reason that its own record gives.", "r²SCAN": 30.0}, {"member": "In", "r²SCAN": -11.0, "HSE06": -12.0, "PBEsol": -10.0}, {"member": "Ta", "r²SCAN": 34.0, "HSE06": 29.0, "PBEsol": 37.0}, {"member": "Re", "r²SCAN": 83.0, "HSE06": 78.0, "PBEsol": 91.0}, {"member": "Ir", "note": "It's rough in r²SCAN, for a reason that its own record gives.", "r²SCAN": 56.0}, {"member": "Au", "note": "It's rough in r²SCAN and HSE06, for a reason that its own record gives.", "r²SCAN": -17.0, "HSE06": -19.0}], "agreement": {"margin": 2.0, "all methods": {"on_each_member's_sign": {"agree": 11, "disagree": 0, "too_close_to_tell": 2}, "on_each_pair's_order": {"agree": 69, "disagree": 1, "too_close_to_tell": 6}}, "HSE06 against r²SCAN": {"on_each_member's_sign": {"agree": 11, "disagree": 0, "too_close_to_tell": 1}, "on_each_pair's_order": {"agree": 62, "disagree": 0, "too_close_to_tell": 4}, "mean_difference": -1.75, "mean_absolute_difference_as_percent_of_the_mean_size": 9.1, "mean_absolute_difference_in_changes_between_members_as_percent_of_their_mean_size": 6.5}, "PBEsol against r²SCAN": {"on_each_member's_sign": {"agree": 9, "disagree": 0, "too_close_to_tell": 2}, "on_each_pair's_order": {"agree": 50, "disagree": 1, "too_close_to_tell": 4}, "mean_difference": 2.73, "mean_absolute_difference_as_percent_of_the_mean_size": 18.8, "mean_absolute_difference_in_changes_between_members_as_percent_of_their_mean_size": 14.9}}}]}